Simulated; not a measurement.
{"formula": "PtTe2F", "space_group": "C2/m", "property": "electronic permittivity and Born charges", "method": {"name": "HSE06 perturbation theory, with the ions held, on the structure from r²SCAN+rVV10", "program": "dft", "known_error": "In our tests of HSE06 on 19 crystals without moments, the electronic permittivity was typically 2% from the measured one, and at worst 35% too low."}, "notes": ["The structure's stability wasn't tested in HSE06.", "The remaining notes are on the crystal's structure and ground state.", "The ground state's two gaps alone don't show whether spin–orbit coupling has inverted the bands.", "Without spin–orbit coupling, a narrow gap in r²SCAN+rVV10 of a compound of Sb, Te, Hg or Tl can be too wide as well as too narrow.", "With spin–orbit coupling a gap in r²SCAN+rVV10 is usually too narrow, unless the bands are inverted, so it needn't be nearer the real one than the gap without."], "caution": "Some of these results are doubtful; see the notes after them.", "structure": {"cell": {"a": 13.099, "b": 3.953, "c": 7.164, "beta": 103.14}, "sites": [["Pt", "2a", 0, 0, 0], ["Pt", "2d", 0, 0.5, 0.5], ["Te", "4i", 0.1018, 0, 0.3736], ["Te", "4i", 0.3902, 0, 0.1065], ["F", "4i", 0.2744, 0, 0.8606]], "relaxed_in": "r²SCAN+rVV10", "starting_structure": "a calculated one from the Alexandria database"}, "values": {"electronic_permittivity": null, "refractive_index": null, "principal_refractive_indices": null, "birefringence": null, "reflectance_below_the_gap": null, "electronic_polarisability_Å3_per_formula_unit": null, "electronic_permittivity_tensor": null, "born_charges_e": null}, "ground_state": {"method": "r²SCAN+rVV10", "program": "dft", "energy_above_hull_meV_per_atom": 94, "magnetic_order": "none"}, "notes_on_the_results": {"notes": ["The numbers that follow are only as calculated, and are too unsure to count as results. The response to a field didn't converge with the k-points of our usual mesh, and no finer one was run.", "Electronic permittivity ε∞, with the ions held: 15.08 along b, and from 6.57 to 18.19 in the plane of a and c, with a mean of 13.28. Well below the gap and above the vibrations, the mean gives a refractive index of 3.644, and the birefringence is 1.702. Light that passes straight through the layers has indices of 3.883 and 4.245, which differ by 0.362.", "Born charges in e, as means over directions: Pt1 −0.52 (principal values −0.90, −0.40 and −0.24), Pt2 −0.44 (principal values −2.57, +0.13 and +1.11), Te1 +0.24 (principal values −0.11, +0.28 and +0.54), Te2 +2.86 (principal values +0.96, +1.78 and +5.82), F −2.62 (principal values −4.47, −1.78 and −1.60).", "Where the gap without exact exchange is narrow or closed, as it is here, HSE06's electronic permittivity can be far off.", "Spin–orbit coupling more than halves the gap in r²SCAN+rVV10, so these values, which leave it out, may be far off."]}, "run_times": {"this_property": ["HSE06 single point (8 atoms, 60 k-points): 26 s on 16 vCPUs (Intel Xeon).", "HSE06 DFPT permittivity and Born charges with their ground state (8 atoms, 60 k-points): 23 min on 16 vCPUs (Intel Xeon).", "Together these used 6.4 vCPU-hours."]}}